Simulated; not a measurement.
{"series": "Wiring metals, liners' compounds and the leading candidates: Hall coefficients", "what_changes": "the conductor", "about": "These values are gathered from the members' own records, and the series may have further members that aren't given here. A pair of members is compared in the methods that have both. The methods disagree on it if two put it in opposite orders, each by more than any stated margin, and it's otherwise too close to tell if one is within that margin. Signs are counted likewise. A percentage is null where the mean size is within the margin. Agreement between methods doesn't show that they're right.", "quantities": [{"quantity": "the mean weak-field Hall coefficient at 295 K, for equal mean free paths, in 1e-10 m³/C", "methods_and_checks": [{"for": ["Al (Fm-3m)", "Cu (Fm-3m)", "Ir (Fm-3m)", "Mo (Im-3m)", "Rh (Fm-3m)", "Ru (P6_3/mmc)", "Ta (Im-3m)", "Ti (P6_3/mmc)", "W (Im-3m)"], "about": "Plane-wave PAW DFT, on perfect crystals at zero pressure, some of which may really be disordered, or stable only at another pressure or temperature. The main method is r²SCAN. Every method takes the main one's 0 K lattice. The transport is semiclassical, and the scattering isn't calculated: all states are assumed to have equal paths. The mean is a third of the Hall tensor's trace, and is negative for electrons. Our Hall coefficients missed their lab check, which was fixed beforehand for equal paths. In 16 nonmagnetic elements at room temperature, the main method's differed from the measured ones by a median 59%, and had the wrong sign in 5 of the 14 that aren't near zero. For equal times they differed by 41%, with one of those signs wrong and another value near zero, and with the phonons' own scattering by 24% (in 15), with none wrong. Most of the measurements were taken at second hand, and one doubtful one was left out."}, {"for": ["Al3Sc (Pm-3m)", "CoSi (P2_13)", "CoSi2 (Fm-3m)", "CuAl2 (I4/mcm)", "MoSi2 (I4/mmm)", "NiAl (Pm-3m)", "NiSi (Pnma)", "RuAl (Pm-3m)", "TaN (P-6m2)", "TiN (Fm-3m)", "TiSi2 (Fddd)"], "about": "Plane-wave PAW DFT, on perfect crystals at zero pressure, some of which may really be disordered, or stable only at another pressure or temperature. The main method is r²SCAN. Every method takes the main one's 0 K lattice. The transport is semiclassical, and the scattering isn't calculated: all states are assumed to have equal paths. The mean is a third of the Hall tensor's trace, and is negative for electrons. Our Hall coefficients missed their lab check, which was fixed beforehand for equal paths. In 15 nonmagnetic compounds at room temperature, two of them silicides and none an aluminide, the main method's differed from the measured ones by a median 59%, with one sign wrong, and 5 of 14 elements' signs were wrong too. For equal times the compounds' differed by 57%, with no sign wrong. With the phonons' own scattering they differed by 39%, with no sign wrong, in the 14 that gave a value. Most of the measurements are of films or were read off figures, and three doubtful ones were left out. Other studies of three of our worst misses, which we looked for only afterwards, differ from those used by up to tenfold and lie nearer to ours, so these figures may overstate our errors up to twofold."}, {"for": ["Co (Fm-3m)", "Co (P6_3/mmc)"], "about": "Plane-wave PAW DFT, on perfect crystals at zero pressure, some of which may really be disordered, or stable only at another pressure or temperature. The main method is r²SCAN. Every method takes the main one's 0 K lattice. The transport is semiclassical, and the scattering isn't calculated: all states are assumed to have equal paths. The mean is a third of the Hall tensor's trace, and is negative for electrons. Our lab check had no magnet. In 31 nonmagnetic metals our Hall coefficients missed it: for equal paths the main method's differed from the measured ones by a median of about 60%, and had the wrong sign in 6 of the 29 that aren't near zero. Some of those measurements are themselves doubtful."}], "members": [{"member": "Al (Fm-3m)", "r²SCAN": -0.438, "PBEsol": -0.409, "LAK": -0.405, "HSE06": -0.413}, {"member": "Al3Sc (Pm-3m)", "note": "In r²SCAN its bands' parts of the mean Hall coefficient for equal paths nearly cancel, so unequal scattering could change even its sign.", "r²SCAN": -0.25, "PBEsol": -0.318, "LAK": -0.231, "HSE06": -0.301}, {"member": "Co (Fm-3m)"}, {"member": "Co (P6_3/mmc)"}, {"member": "CoSi (P2_13)", "note": "In HSE06 its Fermi surface is small, so a slight shift of its bands or slight doping could change these values greatly. In HSE06 the program warned of a possible lower state, with a gap or unpaired spins, though true metals can get that warning too. None was searched for. At 0 K, finer settings move r²SCAN's Hall tensor for equal paths by over 5% of its largest component. In r²SCAN its bands' parts of the mean Hall coefficient for equal paths nearly cancel, so unequal scattering could change even its sign. ", "r²SCAN": -17.4, "PBEsol": -8.85, "LAK": -29.3, "HSE06": -191.0}, {"member": "CoSi2 (Fm-3m)", "note": "In HSE06 the program warned of a possible lower state, with a gap or unpaired spins, though true metals can get that warning too. None was searched for.", "r²SCAN": 2.23, "PBEsol": 2.21, "LAK": 2.24, "HSE06": 2.22}, {"member": "Cu (Fm-3m)", "r²SCAN": -0.357, "PBEsol": -0.358, "LAK": -0.35, "HSE06": -0.375}, {"member": "CuAl2 (I4/mcm)", "note": "In HSE06 the program warned of a possible lower state, with a gap or unpaired spins, though true metals can get that warning too. None was searched for. For a field along at least one axis, the Hall coefficient's sign depends on the scattering. In r²SCAN its bands' parts of the mean Hall coefficient for equal paths nearly cancel, so unequal scattering could change even its sign.", "r²SCAN": 0.595, "PBEsol": 0.607, "LAK": 0.671, "HSE06": 0.657}, {"member": "Ir (Fm-3m)", "note": "The mean Hall coefficient's sign depends on the scattering: r²SCAN's for equal paths is the opposite of that for equal times and the phonons' own scattering in r²SCAN, PBEsol and RPBE, and so may be wrong. In r²SCAN its bands' parts of the mean Hall coefficient for equal paths nearly cancel, so unequal scattering could change even its sign.", "r²SCAN": -0.111, "PBEsol": -0.107, "LAK": -0.123, "HSE06": -0.141, "r²SCAN with spin–orbit coupling": -0.134}, {"member": "Mo (Im-3m)", "note": "The mean Hall coefficient's sign depends on the scattering: r²SCAN's for equal paths is the opposite of that for equal times and the phonons' own scattering in r²SCAN, PBEsol and RPBE, and so may be wrong. In r²SCAN its bands' parts of the mean Hall coefficient for equal paths nearly cancel, so unequal scattering could change even its sign.", "r²SCAN": -0.039, "PBEsol": -0.036, "LAK": -0.045, "HSE06": -0.046, "r²SCAN with spin–orbit coupling": -0.004}, {"member": "MoSi2 (I4/mmm)", "note": "In r²SCAN its bands' parts of the mean Hall coefficient for equal paths nearly cancel, so unequal scattering could change even its sign.", "r²SCAN": 5.31, "PBEsol": 4.62, "LAK": 6.33, "HSE06": 8.03, "r²SCAN with spin–orbit coupling": 5.34}, {"member": "NiAl (Pm-3m)", "r²SCAN": 0.6, "PBEsol": 0.58, "LAK": 0.625, "HSE06": 0.578}, {"member": "NiSi (Pnma)", "r²SCAN": -0.874, "PBEsol": -0.881, "LAK": -0.88, "HSE06": -0.931}, {"member": "Rh (Fm-3m)", "note": "In r²SCAN its bands' parts of the mean Hall coefficient for equal paths nearly cancel, so unequal scattering could change even its sign.", "r²SCAN": 0.008, "PBEsol": -0.003, "LAK": 0.016, "HSE06": -0.027, "r²SCAN with spin–orbit coupling": 0.003}, {"member": "Ru (P6_3/mmc)", "note": "In HSE06 the program warned of a possible lower state, with a gap or unpaired spins, though true metals can get that warning too. None was searched for.", "r²SCAN": 0.255, "PBEsol": 0.25, "LAK": 0.259, "HSE06": 0.253, "r²SCAN with spin–orbit coupling": 0.25}, {"member": "RuAl (Pm-3m)", "note": "In HSE06 the program warned of a possible lower state, with a gap or unpaired spins, though true metals can get that warning too. None was searched for.", "r²SCAN": 1.4, "PBEsol": 1.39, "LAK": 1.42, "HSE06": 1.58, "r²SCAN with spin–orbit coupling": 1.4}, {"member": "Ta (Im-3m)", "r²SCAN": 0.939, "PBEsol": 0.932, "LAK": 0.949, "HSE06": 0.949, "r²SCAN with spin–orbit coupling": 0.941}, {"member": "TaN (P-6m2)", "note": "In r²SCAN, PBEsol, LAK, HSE06 and r²SCAN with spin–orbit coupling its Fermi surface is small, so a slight shift of its bands or slight doping could change these values greatly.", "r²SCAN": 123.0, "PBEsol": 109.0, "LAK": 110.0, "HSE06": 111.0, "r²SCAN with spin–orbit coupling": 661.0}, {"member": "Ti (P6_3/mmc)", "note": "In HSE06 the program warned of a possible lower state, with a gap or unpaired spins, though true metals can get that warning too. None was searched for. Its lattice has imaginary harmonic phonons at 295 K in r²SCAN, of up to 1.9i meV. Whether the real crystal keeps this structure wasn't calculated. In r²SCAN its bands' parts of the mean Hall coefficient for equal paths nearly cancel, so unequal scattering could change even its sign.", "r²SCAN": -1.11, "PBEsol": -1.1, "LAK": -1.23, "HSE06": -1.46}, {"member": "TiN (Fm-3m)", "r²SCAN": -0.873, "PBEsol": -0.874, "LAK": -0.873, "HSE06": -0.873}, {"member": "TiSi2 (Fddd)", "note": "In HSE06 the program warned of a possible lower state, with a gap or unpaired spins, though true metals can get that warning too. None was searched for. The mean Hall coefficient's sign depends on the scattering: r²SCAN's for equal paths is the opposite of that for equal times and the phonons' own scattering in r²SCAN, and so may be wrong.", "r²SCAN": 1.92, "PBEsol": 1.96, "LAK": 1.92, "HSE06": 1.9}, {"member": "W (Im-3m)", "note": "The mean Hall coefficient's sign depends on the scattering: r²SCAN's for equal paths is the opposite of that for equal times and the phonons' own scattering in r²SCAN, PBEsol and RPBE, and so may be wrong. In r²SCAN its bands' parts of the mean Hall coefficient for equal paths nearly cancel, so unequal scattering could change even its sign.", "r²SCAN": -0.515, "PBEsol": -0.768, "LAK": -0.982, "HSE06": -0.823, "r²SCAN with spin–orbit coupling": 0.051}]}, {"quantity": "the mean weak-field Hall coefficient at 295 K, for equal relaxation times, in 1e-10 m³/C", "methods_and_checks": [{"for": ["Al (Fm-3m)", "Cu (Fm-3m)", "Ir (Fm-3m)", "Mo (Im-3m)", "Rh (Fm-3m)", "Ru (P6_3/mmc)", "Ta (Im-3m)", "Ti (P6_3/mmc)", "W (Im-3m)"], "about": "Plane-wave PAW DFT, on perfect crystals at zero pressure, some of which may really be disordered, or stable only at another pressure or temperature. The main method is r²SCAN. Every method takes the main one's 0 K lattice. The transport is semiclassical, and the scattering isn't calculated: all states are assumed to have equal times. The mean is a third of the Hall tensor's trace, and is negative for electrons. Our Hall coefficients missed their lab check, which was fixed beforehand for equal paths. In 16 nonmagnetic elements at room temperature, the main method's differed from the measured ones by a median 59%, and had the wrong sign in 5 of the 14 that aren't near zero. For equal times they differed by 41%, with one of those signs wrong and another value near zero, and with the phonons' own scattering by 24% (in 15), with none wrong. Most of the measurements were taken at second hand, and one doubtful one was left out."}, {"for": ["Al3Sc (Pm-3m)", "CoSi (P2_13)", "CoSi2 (Fm-3m)", "CuAl2 (I4/mcm)", "MoSi2 (I4/mmm)", "NiAl (Pm-3m)", "NiSi (Pnma)", "RuAl (Pm-3m)", "TaN (P-6m2)", "TiN (Fm-3m)", "TiSi2 (Fddd)"], "about": "Plane-wave PAW DFT, on perfect crystals at zero pressure, some of which may really be disordered, or stable only at another pressure or temperature. The main method is r²SCAN. Every method takes the main one's 0 K lattice. The transport is semiclassical, and the scattering isn't calculated: all states are assumed to have equal times. The mean is a third of the Hall tensor's trace, and is negative for electrons. Our Hall coefficients missed their lab check, which was fixed beforehand for equal paths. In 15 nonmagnetic compounds at room temperature, two of them silicides and none an aluminide, the main method's differed from the measured ones by a median 59%, with one sign wrong, and 5 of 14 elements' signs were wrong too. For equal times the compounds' differed by 57%, with no sign wrong. With the phonons' own scattering they differed by 39%, with no sign wrong, in the 14 that gave a value. Most of the measurements are of films or were read off figures, and three doubtful ones were left out. Other studies of three of our worst misses, which we looked for only afterwards, differ from those used by up to tenfold and lie nearer to ours, so these figures may overstate our errors up to twofold."}, {"for": ["Co (Fm-3m)", "Co (P6_3/mmc)"], "about": "Plane-wave PAW DFT, on perfect crystals at zero pressure, some of which may really be disordered, or stable only at another pressure or temperature. The main method is r²SCAN. Every method takes the main one's 0 K lattice. The transport is semiclassical, and the scattering isn't calculated: all states are assumed to have equal times. The mean is a third of the Hall tensor's trace, and is negative for electrons. Our lab check had no magnet. In 31 nonmagnetic metals our Hall coefficients missed it: for equal paths the main method's differed from the measured ones by a median of about 60%, and had the wrong sign in 6 of the 29 that aren't near zero. Some of those measurements are themselves doubtful."}], "members": [{"member": "Al (Fm-3m)", "r²SCAN": 0.01, "PBEsol": -0.12, "LAK": 0.051, "HSE06": -0.052}, {"member": "Al3Sc (Pm-3m)", "note": "In r²SCAN its bands' parts of the mean Hall coefficient for equal paths nearly cancel, so unequal scattering could change even its sign.", "r²SCAN": -2.69, "PBEsol": -2.68, "LAK": -2.71, "HSE06": -2.66}, {"member": "Co (Fm-3m)"}, {"member": "Co (P6_3/mmc)"}, {"member": "CoSi (P2_13)", "note": "In HSE06 its Fermi surface is small, so a slight shift of its bands or slight doping could change these values greatly. In HSE06 the program warned of a possible lower state, with a gap or unpaired spins, though true metals can get that warning too. None was searched for. At 0 K, finer settings move r²SCAN's Hall tensor for equal paths by over 5% of its largest component. In r²SCAN its bands' parts of the mean Hall coefficient for equal paths nearly cancel, so unequal scattering could change even its sign. ", "r²SCAN": -93.1, "PBEsol": -72.1, "LAK": -117.0, "HSE06": -522.0}, {"member": "CoSi2 (Fm-3m)", "note": "In HSE06 the program warned of a possible lower state, with a gap or unpaired spins, though true metals can get that warning too. None was searched for.", "r²SCAN": 2.33, "PBEsol": 2.3, "LAK": 2.37, "HSE06": 2.2}, {"member": "Cu (Fm-3m)", "r²SCAN": -0.452, "PBEsol": -0.453, "LAK": -0.444, "HSE06": -0.472}, {"member": "CuAl2 (I4/mcm)", "note": "In HSE06 the program warned of a possible lower state, with a gap or unpaired spins, though true metals can get that warning too. None was searched for. For a field along at least one axis, the Hall coefficient's sign depends on the scattering. In r²SCAN its bands' parts of the mean Hall coefficient for equal paths nearly cancel, so unequal scattering could change even its sign.", "r²SCAN": 0.441, "PBEsol": 0.366, "LAK": 0.539, "HSE06": 0.388}, {"member": "Ir (Fm-3m)", "note": "The mean Hall coefficient's sign depends on the scattering: r²SCAN's for equal paths is the opposite of that for equal times and the phonons' own scattering in r²SCAN, PBEsol and RPBE, and so may be wrong. In r²SCAN its bands' parts of the mean Hall coefficient for equal paths nearly cancel, so unequal scattering could change even its sign.", "r²SCAN": 0.377, "PBEsol": 0.382, "LAK": 0.341, "HSE06": 0.276, "r²SCAN with spin–orbit coupling": 0.247}, {"member": "Mo (Im-3m)", "note": "The mean Hall coefficient's sign depends on the scattering: r²SCAN's for equal paths is the opposite of that for equal times and the phonons' own scattering in r²SCAN, PBEsol and RPBE, and so may be wrong. In r²SCAN its bands' parts of the mean Hall coefficient for equal paths nearly cancel, so unequal scattering could change even its sign.", "r²SCAN": 0.875, "PBEsol": 0.902, "LAK": 0.836, "HSE06": 0.754, "r²SCAN with spin–orbit coupling": 0.976}, {"member": "MoSi2 (I4/mmm)", "note": "In r²SCAN its bands' parts of the mean Hall coefficient for equal paths nearly cancel, so unequal scattering could change even its sign.", "r²SCAN": 13.0, "PBEsol": 12.6, "LAK": 13.6, "HSE06": 17.6, "r²SCAN with spin–orbit coupling": 13.1}, {"member": "NiAl (Pm-3m)", "r²SCAN": 0.414, "PBEsol": 0.397, "LAK": 0.425, "HSE06": 0.406}, {"member": "NiSi (Pnma)", "r²SCAN": -0.24, "PBEsol": -0.279, "LAK": -0.213, "HSE06": -0.488}, {"member": "Rh (Fm-3m)", "note": "In r²SCAN its bands' parts of the mean Hall coefficient for equal paths nearly cancel, so unequal scattering could change even its sign.", "r²SCAN": 0.641, "PBEsol": 0.617, "LAK": 0.481, "HSE06": -0.121, "r²SCAN with spin–orbit coupling": 0.443}, {"member": "Ru (P6_3/mmc)", "note": "In HSE06 the program warned of a possible lower state, with a gap or unpaired spins, though true metals can get that warning too. None was searched for.", "r²SCAN": 0.912, "PBEsol": 0.894, "LAK": 0.928, "HSE06": 0.82, "r²SCAN with spin–orbit coupling": 0.877}, {"member": "RuAl (Pm-3m)", "note": "In HSE06 the program warned of a possible lower state, with a gap or unpaired spins, though true metals can get that warning too. None was searched for.", "r²SCAN": 1.17, "PBEsol": 1.19, "LAK": 1.15, "HSE06": 1.17, "r²SCAN with spin–orbit coupling": 1.26}, {"member": "Ta (Im-3m)", "r²SCAN": 0.768, "PBEsol": 0.762, "LAK": 0.745, "HSE06": 0.778, "r²SCAN with spin–orbit coupling": 0.756}, {"member": "TaN (P-6m2)", "note": "In r²SCAN, PBEsol, LAK, HSE06 and r²SCAN with spin–orbit coupling its Fermi surface is small, so a slight shift of its bands or slight doping could change these values greatly.", "r²SCAN": 415.0, "PBEsol": 302.0, "LAK": 550.0, "HSE06": 575.0, "r²SCAN with spin–orbit coupling": 1730.0}, {"member": "Ti (P6_3/mmc)", "note": "In HSE06 the program warned of a possible lower state, with a gap or unpaired spins, though true metals can get that warning too. None was searched for. Its lattice has imaginary harmonic phonons at 295 K in r²SCAN, of up to 1.9i meV. Whether the real crystal keeps this structure wasn't calculated. In r²SCAN its bands' parts of the mean Hall coefficient for equal paths nearly cancel, so unequal scattering could change even its sign.", "r²SCAN": -0.549, "PBEsol": -0.201, "LAK": -1.02, "HSE06": -1.4}, {"member": "TiN (Fm-3m)", "r²SCAN": -0.942, "PBEsol": -0.941, "LAK": -0.943, "HSE06": -0.94}, {"member": "TiSi2 (Fddd)", "note": "In HSE06 the program warned of a possible lower state, with a gap or unpaired spins, though true metals can get that warning too. None was searched for. The mean Hall coefficient's sign depends on the scattering: r²SCAN's for equal paths is the opposite of that for equal times and the phonons' own scattering in r²SCAN, and so may be wrong.", "r²SCAN": -0.666, "PBEsol": -0.703, "LAK": -0.603, "HSE06": -0.701}, {"member": "W (Im-3m)", "note": "The mean Hall coefficient's sign depends on the scattering: r²SCAN's for equal paths is the opposite of that for equal times and the phonons' own scattering in r²SCAN, PBEsol and RPBE, and so may be wrong. In r²SCAN its bands' parts of the mean Hall coefficient for equal paths nearly cancel, so unequal scattering could change even its sign.", "r²SCAN": 0.23, "PBEsol": 0.43, "LAK": -0.27, "HSE06": -0.193, "r²SCAN with spin–orbit coupling": 0.651}]}, {"quantity": "the mean weak-field Hall coefficient at 295 K, for the phonons' own scattering, in 1e-10 m³/C", "methods_and_checks": [{"for": ["Al (Fm-3m)", "Cu (Fm-3m)", "Ir (Fm-3m)", "Mo (Im-3m)", "Rh (Fm-3m)", "Ru (P6_3/mmc)", "Ta (Im-3m)", "Ti (P6_3/mmc)", "W (Im-3m)"], "about": "Plane-wave PAW DFT, on perfect crystals at zero pressure, some of which may really be disordered, or stable only at another pressure or temperature. The main method is r²SCAN. The linearised Boltzmann equation was solved at 295 K, at each functional's own 0 K lattice and without spin–orbit coupling, with harmonic phonons and their couplings from density-functional perturbation theory. It leaves out thermal expansion, anharmonicity, defects and all other scattering. The mean is a third of the Hall tensor's trace, and is negative for electrons. Our Hall coefficients missed their lab check, which was fixed beforehand for equal paths. In 16 nonmagnetic elements at room temperature, the main method's differed from the measured ones by a median 59%, and had the wrong sign in 5 of the 14 that aren't near zero. For equal times they differed by 41%, with one of those signs wrong and another value near zero, and with the phonons' own scattering by 24% (in 15), with none wrong. Most of the measurements were taken at second hand, and one doubtful one was left out."}, {"for": ["Al3Sc (Pm-3m)", "CoSi (P2_13)", "CoSi2 (Fm-3m)", "CuAl2 (I4/mcm)", "MoSi2 (I4/mmm)", "NiAl (Pm-3m)", "NiSi (Pnma)", "RuAl (Pm-3m)", "TaN (P-6m2)", "TiN (Fm-3m)", "TiSi2 (Fddd)"], "about": "Plane-wave PAW DFT, on perfect crystals at zero pressure, some of which may really be disordered, or stable only at another pressure or temperature. The main method is r²SCAN. The linearised Boltzmann equation was solved at 295 K, at each functional's own 0 K lattice and without spin–orbit coupling, with harmonic phonons and their couplings from density-functional perturbation theory. It leaves out thermal expansion, anharmonicity, defects and all other scattering. The mean is a third of the Hall tensor's trace, and is negative for electrons. Our Hall coefficients missed their lab check, which was fixed beforehand for equal paths. In 15 nonmagnetic compounds at room temperature, two of them silicides and none an aluminide, the main method's differed from the measured ones by a median 59%, with one sign wrong, and 5 of 14 elements' signs were wrong too. For equal times the compounds' differed by 57%, with no sign wrong. With the phonons' own scattering they differed by 39%, with no sign wrong, in the 14 that gave a value. Most of the measurements are of films or were read off figures, and three doubtful ones were left out. Other studies of three of our worst misses, which we looked for only afterwards, differ from those used by up to tenfold and lie nearer to ours, so these figures may overstate our errors up to twofold."}], "members": [{"member": "Al (Fm-3m)", "r²SCAN": -0.113, "PBEsol": -0.274, "RPBE": -0.323}, {"member": "Al3Sc (Pm-3m)", "r²SCAN": -2.01, "PBEsol": -2.01, "RPBE": -2.23}, {"member": "CoSi (P2_13)", "note": "In HSE06 its Fermi surface is small, so a slight shift of its bands or slight doping could change these values greatly. In HSE06 the program warned of a possible lower state, with a gap or unpaired spins, though true metals can get that warning too. None was searched for.", "r²SCAN": -159.0}, {"member": "CoSi2 (Fm-3m)", "note": "In HSE06 the program warned of a possible lower state, with a gap or unpaired spins, though true metals can get that warning too. None was searched for.", "r²SCAN": 2.19, "PBEsol": 2.15, "RPBE": 2.24}, {"member": "Cu (Fm-3m)", "r²SCAN": -0.399, "PBEsol": -0.389, "RPBE": -0.477}, {"member": "CuAl2 (I4/mcm)", "note": "In HSE06 the program warned of a possible lower state, with a gap or unpaired spins, though true metals can get that warning too. None was searched for.", "r²SCAN": 0.322}, {"member": "Ir (Fm-3m)", "r²SCAN": 0.447, "PBEsol": 0.405, "RPBE": 0.45}, {"member": "Mo (Im-3m)", "r²SCAN": 1.85, "PBEsol": 1.68, "RPBE": 1.93}, {"member": "MoSi2 (I4/mmm)", "r²SCAN": 16.5, "PBEsol": 15.5, "RPBE": 16.0}, {"member": "NiAl (Pm-3m)", "r²SCAN": 0.359, "PBEsol": 0.374, "RPBE": 0.341}, {"member": "NiSi (Pnma)", "r²SCAN": -0.938}, {"member": "Rh (Fm-3m)", "r²SCAN": 0.771, "PBEsol": 0.647, "RPBE": 0.75}, {"member": "Ru (P6_3/mmc)", "note": "In HSE06 the program warned of a possible lower state, with a gap or unpaired spins, though true metals can get that warning too. None was searched for.", "r²SCAN": 1.88, "PBEsol": 1.77, "RPBE": 1.92}, {"member": "RuAl (Pm-3m)", "note": "In HSE06 the program warned of a possible lower state, with a gap or unpaired spins, though true metals can get that warning too. None was searched for.", "r²SCAN": 1.34, "PBEsol": 1.33, "RPBE": 1.4}, {"member": "Ta (Im-3m)", "r²SCAN": 1.01, "PBEsol": 0.926, "RPBE": 1.03}, {"member": "TaN (P-6m2)", "note": "In r²SCAN, PBEsol, LAK, HSE06 and r²SCAN with spin–orbit coupling its Fermi surface is small, so a slight shift of its bands or slight doping could change these values greatly.", "r²SCAN": 471.0, "PBEsol": 330.0, "RPBE": 386.0}, {"member": "Ti (P6_3/mmc)", "note": "In HSE06 the program warned of a possible lower state, with a gap or unpaired spins, though true metals can get that warning too. None was searched for. Its lattice has imaginary harmonic phonons at 295 K in r²SCAN, of up to 1.9i meV. Whether the real crystal keeps this structure wasn't calculated. There's no value in r²SCAN.", "PBEsol": -0.04, "RPBE": -0.225}, {"member": "TiN (Fm-3m)", "r²SCAN": -0.938, "PBEsol": -0.919, "RPBE": -0.968}, {"member": "TiSi2 (Fddd)", "note": "In HSE06 the program warned of a possible lower state, with a gap or unpaired spins, though true metals can get that warning too. None was searched for.", "r²SCAN": -0.402}, {"member": "W (Im-3m)", "r²SCAN": 1.26, "PBEsol": 1.52, "RPBE": 1.51}], "agreement": {"margin": 0.05, "all methods": {"on_each_member's_sign": {"agree": 15, "disagree": 0, "too_close_to_tell": 1}, "on_each_pair's_order": {"agree": 117, "disagree": 1, "too_close_to_tell": 2}}, "PBEsol against r²SCAN": {"on_each_member's_sign": {"agree": 15, "disagree": 0}, "on_each_pair's_order": {"agree": 102, "disagree": 1, "too_close_to_tell": 2}, "mean_difference": -9.5, "mean_absolute_difference_as_percent_of_the_mean_size": 28.5, "mean_absolute_difference_in_changes_between_members_as_percent_of_their_mean_size": 29.0}, "RPBE against r²SCAN": {"on_each_member's_sign": {"agree": 15, "disagree": 0}, "on_each_pair's_order": {"agree": 103, "disagree": 1, "too_close_to_tell": 1}, "mean_difference": -5.7, "mean_absolute_difference_as_percent_of_the_mean_size": 17.2, "mean_absolute_difference_in_changes_between_members_as_percent_of_their_mean_size": 17.5}}}, {"quantity": "the transverse magnetoresistance at 295 K, in 10 T and for a path of 10 nm, in %", "methods_and_checks": ["Plane-wave PAW DFT, on perfect crystals at zero pressure, some of which may really be disordered, or stable only at another pressure or temperature. The main method is r²SCAN. Every method takes the main one's 0 K lattice. The transport is semiclassical, and the scattering isn't calculated: all states are assumed to have equal paths. It's a mean over three axes at right angles, and has no lab check."], "members": [{"member": "Al (Fm-3m)", "r²SCAN": 0.89, "PBEsol": 0.88, "LAK": 0.87, "HSE06": 0.89}, {"member": "Al3Sc (Pm-3m)", "r²SCAN": 0.44, "PBEsol": 0.48, "LAK": 0.44, "HSE06": 0.44}, {"member": "Co (Fm-3m)"}, {"member": "Co (P6_3/mmc)"}, {"member": "CoSi (P2_13)", "note": "In HSE06 its Fermi surface is small, so a slight shift of its bands or slight doping could change these values greatly. In HSE06 the program warned of a possible lower state, with a gap or unpaired spins, though true metals can get that warning too. None was searched for.", "r²SCAN": 1.6, "PBEsol": 1.6, "LAK": 1.6, "HSE06": 2.5}, {"member": "CoSi2 (Fm-3m)", "note": "In HSE06 the program warned of a possible lower state, with a gap or unpaired spins, though true metals can get that warning too. None was searched for.", "r²SCAN": 0.18, "PBEsol": 0.21, "LAK": 0.16, "HSE06": 0.17}, {"member": "Cu (Fm-3m)", "r²SCAN": 0.027, "PBEsol": 0.027, "LAK": 0.027, "HSE06": 0.028}, {"member": "CuAl2 (I4/mcm)", "note": "In HSE06 the program warned of a possible lower state, with a gap or unpaired spins, though true metals can get that warning too. None was searched for.", "r²SCAN": 2.3, "PBEsol": 2.5, "LAK": 2.3, "HSE06": 2.4}, {"member": "Ir (Fm-3m)", "r²SCAN": 0.43, "PBEsol": 0.44, "LAK": 0.39, "HSE06": 0.37, "r²SCAN with spin–orbit coupling": 0.31}, {"member": "Mo (Im-3m)", "r²SCAN": 0.68, "PBEsol": 0.67, "LAK": 0.69, "HSE06": 0.71, "r²SCAN with spin–orbit coupling": 0.49}, {"member": "MoSi2 (I4/mmm)", "r²SCAN": 0.47, "PBEsol": 0.46, "LAK": 0.51, "HSE06": 0.54, "r²SCAN with spin–orbit coupling": 0.48}, {"member": "NiAl (Pm-3m)", "r²SCAN": 0.45, "PBEsol": 0.45, "LAK": 0.5, "HSE06": 0.45}, {"member": "NiSi (Pnma)", "r²SCAN": 1.1, "PBEsol": 1.2, "LAK": 1.1, "HSE06": 1.1}, {"member": "Rh (Fm-3m)", "r²SCAN": 0.71, "PBEsol": 0.61, "LAK": 0.93, "HSE06": 0.73, "r²SCAN with spin–orbit coupling": 0.52}, {"member": "Ru (P6_3/mmc)", "note": "In HSE06 the program warned of a possible lower state, with a gap or unpaired spins, though true metals can get that warning too. None was searched for.", "r²SCAN": 0.43, "PBEsol": 0.42, "LAK": 0.45, "HSE06": 0.44, "r²SCAN with spin–orbit coupling": 0.52}, {"member": "RuAl (Pm-3m)", "note": "In HSE06 the program warned of a possible lower state, with a gap or unpaired spins, though true metals can get that warning too. None was searched for.", "r²SCAN": 0.44, "PBEsol": 0.4, "LAK": 0.51, "HSE06": 0.59, "r²SCAN with spin–orbit coupling": 0.31}, {"member": "Ta (Im-3m)", "r²SCAN": 0.16, "PBEsol": 0.16, "LAK": 0.15, "HSE06": 0.15, "r²SCAN with spin–orbit coupling": 0.14}, {"member": "TaN (P-6m2)", "note": "In r²SCAN, PBEsol, LAK, HSE06 and r²SCAN with spin–orbit coupling its Fermi surface is small, so a slight shift of its bands or slight doping could change these values greatly.", "r²SCAN": 2.1, "PBEsol": 1.7, "LAK": 1.9, "HSE06": 2.0, "r²SCAN with spin–orbit coupling": 3.7}, {"member": "Ti (P6_3/mmc)", "note": "In HSE06 the program warned of a possible lower state, with a gap or unpaired spins, though true metals can get that warning too. None was searched for. Its lattice has imaginary harmonic phonons at 295 K in r²SCAN, of up to 1.9i meV. Whether the real crystal keeps this structure wasn't calculated.", "r²SCAN": 0.29, "PBEsol": 0.37, "LAK": 0.25, "HSE06": 0.23}, {"member": "TiN (Fm-3m)", "r²SCAN": 0.24, "PBEsol": 0.24, "LAK": 0.24, "HSE06": 0.26}, {"member": "TiSi2 (Fddd)", "note": "In HSE06 the program warned of a possible lower state, with a gap or unpaired spins, though true metals can get that warning too. None was searched for.", "r²SCAN": 0.57, "PBEsol": 0.57, "LAK": 0.57, "HSE06": 0.57}, {"member": "W (Im-3m)", "r²SCAN": 0.96, "PBEsol": 1.1, "LAK": 0.99, "HSE06": 0.98, "r²SCAN with spin–orbit coupling": 0.47}]}]}